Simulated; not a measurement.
{"formula": "SrSn3Se4", "space_group": "Pm", "property": "electronic permittivity and Born charges", "method": {"name": "HSE06 perturbation theory, with the ions held, on the structure from r²SCAN+rVV10", "program": "dft", "known_error": "In our tests of HSE06 on 19 crystals without moments, the electronic permittivity was typically 2% from the measured one, and at worst 35% too low."}, "notes": ["Those differ slightly, which adds to the error of any difference between the runs, and can by itself fail a check.", "The structure's stability wasn't tested in HSE06.", "The values leave out spin–orbit coupling."], "caution": "Some of these results are doubtful; see the notes after them.", "structure": {"cell": {"a": 4.446, "b": 4.222, "c": 11.818, "beta": 91.96}, "sites": [["Sr", "1a", 0, 0, 0], ["Sn", "1a", 0.2247, 0, 0.5064], ["Sn", "1b", 0.5238, 0.5, 0.7308], ["Sn", "1b", 0.7349, 0.5, 0.2398], ["Se", "1a", 0.3324, 0, 0.2499], ["Se", "1a", 0.9318, 0, 0.7358], ["Se", "1b", 0.4928, 0.5, 0.9598], ["Se", "1b", 0.8277, 0.5, 0.4642]], "relaxed_in": "r²SCAN+rVV10", "starting_structure": "a calculated one from the Open Quantum Materials Database"}, "values": {"electronic_permittivity": null, "refractive_index": null, "principal_refractive_indices": null, "birefringence": null, "reflectance_below_the_gap": null, "electronic_polarisability_Å3_per_formula_unit": null, "electronic_permittivity_tensor": null, "born_charges_e": null}, "ground_state": {"method": "r²SCAN+rVV10", "program": "dft", "energy_above_hull_meV_per_atom": 31, "magnetic_order": "none"}, "notes_on_the_results": {"notes": ["The numbers that follow are only as calculated, and are too unsure to count as results. The response to a field didn't converge with the k-points of our usual mesh, and no finer one was run.", "Electronic permittivity ε∞, with the ions held: 13.49 along b, and from 10.31 to 12.27 in the plane of a and c, with a mean of 12.02. Well below the gap and above the vibrations, the mean gives a refractive index of 3.468, and the birefringence is 0.463.", "Born charges in e, as means over directions, with their range over an element's sites: Sr +2.87, Sn +3.26 to +3.81, Se −3.62 to −2.90.", "Where the gap without exact exchange is narrow or closed, as it is here, HSE06's electronic permittivity can be far off.", "The remaining notes are on the crystal's structure and ground state.", "At its size, the gap in r²SCAN+rVV10 is typically 20 to 40% too narrow, by our tests, and can be under half the real one."]}, "run_times": {"this_property": ["HSE06 single point (8 atoms, 40 k-points): 23 s on 16 vCPUs (AMD EPYC).", "HSE06 DFPT permittivity and Born charges with their ground state (8 atoms, 40 k-points): 18 min on 16 vCPUs (Intel Xeon).", "r²SCAN DFPT permittivity and Born charges with their ground state (8 atoms, 40 k-points): 55 s on 16 vCPUs (AMD EPYC).", "r²SCAN DFPT permittivity and Born charges with their ground state (8 atoms, 196 k-points, 1,050-point k-mesh for the density and further k-points of its own for the field's response): 1.7 min on 16 vCPUs (AMD EPYC).", "Together these used 5.5 vCPU-hours."]}}